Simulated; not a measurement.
{"formula": "AgAlTe2", "space_group": "I-42d", "property": "point defect", "of": {"defect": "interstitial Al"}, "method": {"name": "r²SCAN+rVV10 supercell at one k-point, searched from several starting structures in PBEsol, corrected for its size, and set against HSE06's band edges", "program": "VASP 6.6.1, with our DFT code for the band edges and the permittivity, and pydefect 0.10.1 for the correction", "known_error": "This sort of defect wasn't checked systematically, but donors' levels deeper than 0.1 eV were 0.4 eV from measured ones on average, and anion vacancies' 0.6 eV; formation energies were 0.5 eV off for Schottky and Frenkel pairs, nearly all in halides, and a like calculation of neutral oxygen vacancies was 0.8 eV off."}, "notes": ["Charges from +3 to −3 were calculated, in a supercell of 48 atoms whose images lie 11.7 Å apart. There, at one mean-value k-point, away from Γ, VASP relaxed 14 defect structures with PBEsol, and then, with r²SCAN+rVV10, the best at each charge that the defect held. A relaxation stops, often at its first step in the second functional, once it is predicted to gain under 4 meV more in the first or 8 meV in the second, and that gain is counted. One that runs out of steps may have up to 50 meV left. The size correction (after Kumagai and Oba) uses a static permittivity of 9.3 to 9.4 by axis.", "Each charge's spin was chosen in PBEsol, at a k-point that splits degenerate levels, so a higher one may be the true one. Only its likeliest places were calculated, so a lower one may have been missed. Only the nearest neighbours are listed, so longer bonds may be left out.", "The remaining notes are on the crystal's structure and ground state.", "r²SCAN+rVV10 puts Cu's and Ag's filled d levels too high, so such a compound's gap is typically 0.6 to 1.1 eV too narrow, and can close.", "With spin–orbit coupling a gap in r²SCAN+rVV10 is usually too narrow, so it needn't be nearer the real one than the gap without."], "caution": "Some of these results are doubtful; see the notes after them.", "structure": {"cell": {"a": 6.344, "c": 12.019}, "sites": [["Ag", "4a", 0, 0, 0], ["Al", "4b", 0, 0, 0.5], ["Te", "8d", 0.2706, 0.25, 0.125]], "relaxed_in": "r²SCAN+rVV10", "starting_structure": "a measured one from the Crystallography Open Database"}, "values": {"stable_charges": null, "transition_levels": null, "formation_energy_with_fermi_level_at_valence_band_top_eV": null, "formation_energy_with_fermi_level_in_mid_gap_eV": null}, "ground_state": {"method": "r²SCAN+rVV10", "program": "our DFT code", "energy_above_hull_meV_per_atom": 0, "magnetic_order": "none"}, "notes_on_the_results": {"notes": ["The band edges are HSE06's, by our DFT code, 2.1 eV apart. Aligned by the mean electrostatic potential, HSE06's valence-band top lies 0.31 eV below r²SCAN+rVV10's, and its conduction-band bottom 0.10 eV above r²SCAN+rVV10's, whose gap is 1.70 eV with the supercell's settings. These values leave out spin–orbit coupling, which narrows the ground state's gap by 0.16 eV. Unless it is said below, a deep level stays put while those edges move, so its depth changes by that edge's shift.", "The defect's levels aren't settled, since at a charge of −3 the whole cell rearranged. Started from the same rearrangement, the perfect supercell gains nothing that matters in PBEsol, so the rearrangement is the defect's own, and reaches too far for this cell.", "The study goes on without counting those runs of the defect, so none of the numbers below is settled. That leaves no calculated state at a charge of −3, though one there may be stable. It may lie far lower, so any formation energy below may be far too high, and any charge beyond those that were calculated is a guess. As the Fermi level rises through the gap, the defect's charge goes from +3 to +2, then +1, then 0, then −1. (+3/+2) lies 0.08 eV above the valence-band top and 2.04 eV below the conduction-band bottom. (+2/+1) lies 0.34 eV above the valence-band top and 1.78 eV below the conduction-band bottom. (+1/0) lies 1.79 eV above the valence-band top and 0.32 eV below the conduction-band bottom. (0/−1) lies 1.98 eV above the valence-band top and 0.13 eV below the conduction-band bottom.", "At a charge of +3, it has 3 Ag at 2.64 to 3.20 Å and 4 Te at 2.69 to 2.74 Å. At a charge of +2, with one unpaired electron and 31% of the atoms' spin on one Al, it has 2 Ag at 2.61 Å, 2 Al at 2.99 Å and 3 Te at 3.06 Å. At a charge of +1, it has 2 Ag at 2.66 Å, 2 Al at 2.86 Å and 4 Te at 3.06 to 3.21 Å. At a charge of 0, with one unpaired electron and 55% of the atoms' spin on two Al and three Te, it has 2 Al at 2.61 to 2.81 Å, 2 Ag at 2.62 to 2.66 Å and 2 Te at 3.12 to 3.15 Å. At a charge of −1, it has 2 Al at 2.63 Å, 3 Ag at 2.73 to 3.03 Å and 3 Te at 3.05 to 3.12 Å.", "Formation energy, not settled: 2.58 eV with the Fermi level in mid-gap (1.11 eV at the valence-band top and 3.18 eV at the conduction-band bottom), under the conditions of growth that favour the defect most, with a chemical potential, counted from the element at 0 K, of −0.48 eV for Al, in equilibrium with elemental Ag and solid Al₂Te₃ from the Materials Project. Under the conditions that favour it least, it costs 0.99 eV more.", "At a charge of +2 the defect can capture an electron from the conduction-band bottom, which frees 1.78 eV. Its luminescence isn't settled, since its levels aren't, so these numbers are only for information. The atoms then move, by 3.4 amu^½ Å in mass-weighted distance, and give 0.19 eV to phonons, so the emission peaks at 1.59 eV. Of that relaxation, 0.04 eV is the correction for the cell's size, mostly for the ions' polarisation beyond it. The motion and its forces are only those within the cell. By the forces that set off that motion, the phonons' mean energy is 21 meV, and so the Huang–Rhys factor is 9.0. That makes the band 0.15 eV wide at half its height in the cold, and 0.24 eV at 300 K. The two states' parabolas cross 3.4 eV up, which is the classical barrier to capture without light. Any error in HSE06's gap passes into these energies.", "At a charge of −3 at least one starting structure didn't settle, or rearranged the whole cell, and is left out. That near the valence-band top, and at so high a charge, (+3/+2) may not lie in the gap at all, given the error of the correction for the cell's size.", "These further numbers aren't settled. A state at a charge of −3 isn't counted, since the whole cell rearranged. If it is counted, then by r²SCAN+rVV10's own states, at +3, +2, +1, 0, −1, −2 and −3, the uncounted state at a charge of −3 misses being stable by 0.34 eV."]}, "run_times": {"this_property": ["Our DFT code, r²SCAN single point, 2 runs (8 atoms): 4 s (36 k-points) and 7 s (147 k-points) on 4 vCPUs (AMD EPYC).", "Our DFT code, r²SCAN single point with band energies, 3 runs (8 atoms): from 6 s (36 k-points, bands at 3 k-points) to 15 s (36 k-points, bands at 49 k-points) on 4 vCPUs (AMD EPYC), summing to 27 s.", "Our DFT code, HSE06 single point with band energies (8 atoms, 75 k-points, bands at 4 k-points): 1.8 min on 16 vCPUs (AMD EPYC).", "Our DFT code, r²SCAN DFPT Γ-point phonons, permittivity and Born charges with their ground state (8 atoms, 75 k-points, 6×6×6 k-mesh for the density and further k-points of its own for the field's response): 60 s on 16 vCPUs (AMD EPYC).", "pydefect, finite-size charge corrections, 20 runs: 2 to 3 s each on 4 vCPUs (Intel Xeon), summing to 42 s.", "Its runs, timed or not, include those on the perfect crystal, and any on an element, but not those behind its hull of competing phases."]}}